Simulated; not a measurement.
{"formula": "BiIn2SbTe4", "space_group": "P2/m", "property": "plasma frequency and Fermi velocity", "method": {"name": "r²SCAN+rVV10", "program": "The DFT code and BoltzTraP2 26.3.1", "known_error": "In our tests on 28 metals, its plasma frequencies missed the measured ones by 13% in the median and were mostly too high, most of all in the magnets Fe and FeSn, at 1.7 and 2.6 times the measured."}, "notes": ["BoltzTraP2 interpolated the bands from 12630 irreducible k-points. The sums over the Fermi surface are at 300 K, without spin–orbit coupling. The plasma frequency is Drude's, unscreened. All electrons are taken to have one mean free path λ, which isn't calculated. Correlations that make electrons heavier are left out."], "caution": "Some of these results are doubtful; see the notes after them.", "values": {"plasma_frequency_eV": 1.14, "rms_fermi_velocity_1e5_m_per_s": 6.18, "resistivity_times_mean_free_path_1e-16_ohm_m2": 256, "lowest_plasma_frequency_eV": 0.97, "highest_plasma_frequency_eV": 1.22, "resistivity_times_mean_free_path_along_best_axis_1e-16_ohm_m2": 218, "resistivity_times_mean_free_path_along_worst_axis_1e-16_ohm_m2": 354}, "structure": {"cell": {"a": 7.767, "b": 4.486, "c": 7.802, "beta": 109.41}, "sites": [["Bi", "1a", 0, 0, 0], ["In", "1f", 0, 0.5, 0.5], ["In", "1g", 0.5, 0, 0.5], ["Sb", "1e", 0.5, 0.5, 0], ["Te", "2m", 0.2565, 0, 0.7588], ["Te", "2n", 0.252, 0.5, 0.2438]], "relaxed_in": "r²SCAN+rVV10", "starting_structure": "a calculated one from the Alexandria database"}, "ground_state": {"method": "r²SCAN+rVV10", "program": "dft", "energy_above_hull_meV_per_atom": 84, "magnetic_order": "none"}, "notes_on_the_results": {"notes": ["The plasma frequency is 1.22 eV along b, 1.20 at 4° from a and 0.97 at 4° from the normal to the ab plane, with a root mean square of 1.14. On their own k-mesh, these sums have 0.042 states per eV and atom at the Fermi level.", "The resistivity times λ is 218 × 10⁻¹⁶ Ω m² along b, 230 at 3° from a and 354 at 3° from the normal to the ab plane, with a harmonic mean of 256.", "In this method it has few carriers, whose number rests on a slight overlap of the bands, so these figures are only rough.", "The remaining notes are on the crystal's structure and ground state.", "The ground state's bands, in r²SCAN+rVV10, touch or overlap only slightly, and that functional can close a real gap.", "Spin–orbit coupling takes the ground state's density of states at the Fermi level from 0.04 to 0.09 per eV per atom."]}, "run_times": {"this_property": ["r²SCAN+rVV10 single point with band energies, 19 runs (8 atoms, 168 k-points): from 13 s (bands at 91 k-points) to 1.8 min (bands at 1,805 k-points) on 16 vCPUs, summing to 15 min.", "BoltzTraP2, band interpolation and Boltzmann transport, 4 runs (8 atoms, 8 bands): from 4 s (91 irreducible k-points) to 17 s (1,688 irreducible k-points) on 4 vCPUs (AMD EPYC), summing to 35 s.", "BoltzTraP2, band interpolation and Boltzmann transport, 2 runs (8 atoms, 8 bands): 51 s (4,515 irreducible k-points) and 7.0 min (12,630 irreducible k-points) on 32 vCPUs (AMD EPYC).", "Together these used 8.1 vCPU-hours."]}}